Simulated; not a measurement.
{"material": "amorphous SiO₂/largely crystalline HfO₂ with an oxide layer of 50% Ca and 50% La", "family": "dipole layers between amorphous silica and largely crystalline hafnia", "design": {"dopant": "Ca", "codopant": "La", "share": 50}, "added_cations_1e14_per_cm2": {"Ca": 3.63, "La": 3.63}, "method": "Learned potentials made this structure. NEP89 quenched the two films, and PET-MAD relaxed them, and then, with every mass set to 25 u, melted the middle of the stack at 5000 K, held it at 3200 K for 4.5 ps, cooled it to 1400 K in 9 ps and then to 100 K, and relaxed it. r²SCAN at 500 eV (PAW, Γ point, dipole correction) then relaxed it for up to 12 steps, towards 0.12 eV/Å. Atoms tagged 0 stayed where the potentials put them, and those tagged 2 moved as one body. The undoped stacks' and crystalline oxides' values were calculated beforehand in the DFT code, with the same PAW files. A threshold shift is the vacuum step of a blank, which is the same stack with a layer of HfO₂, less this stack's.", "check_against_measurements": "This method missed its check: for six elements, differences between mean shifts were 0.32 V off, where 0.25 was allowed and predicting no change gives 0.44. That supports a large change's direction, and not its size. The other quantities are unchecked. No measured shift was compared for Ca.", "limits": "There is no silicon channel, gate metal or fixed charge, and the layer was put at the interface by hand. The potentials have no explicit long-range electrostatics. PET-MAD's energies favour large dipoles more than r²SCAN's do, so it probably exaggerates differences between layers. The slab's free faces can set its gap. The melt's height is fixed by an assumed volume for each oxide, which the added thickness mostly repeats.", "note": "This is one small glass. Its step scatters from glass to glass by 0.6 to 1.2 V, depending on the layer, so only the mean of many is a prediction. A state's shares are as the DFT code divides it among the atoms, and another division would give other shares.", "zero_of_the_shifts": "The blank only adds HfO₂ to HfO₂, which should shift nothing, yet its vacuum step lies 0.26 ± 0.05 V from that of the stack with no layer, for an unknown cause. So the zero of these shifts is unsure by about that much, and those from the blank were mostly more negative than the measured ones.", "threshold_shift_of_all_cells_V": {"mean": -0.722, "standard_error": 0.076, "cells": 127, "mean_from_the_stack_with_no_layer": -0.454}, "r2SCAN": {"vacuum_step_hafnia_less_silica_eV": -0.605, "slab_gap_eV": 3.926, "highest_filled_state_shares": {"O": 0.95, "Si": 0.0, "Hf": 0.03, "Ca": 0.01, "La": 0.0}, "lowest_empty_state_shares": {"O": 0.43, "Si": 0.0, "Hf": 0.53, "Ca": 0.01, "La": 0.03}, "threshold_shift_V": -1.291, "largest_force_left_eV_per_angstrom": 0.082, "dopants": {"Ca": {"effective_coordination_number": 5.02, "oxygen_bond_angstrom": 2.37, "share_of_its_oxygens_on_Si": 0.6, "share_of_its_oxygens_on_Hf": 0.5}, "La": {"effective_coordination_number": 5.28, "oxygen_bond_angstrom": 2.396, "share_of_its_oxygens_on_Si": 0.44, "share_of_its_oxygens_on_Hf": 0.56}}, "Si_O_Si_bridges": 43, "oxygens_on_one_Si": 11, "O_O_bonds": 0}, "structure_from_the_learned_potentials": {"cell_angstrom": [10.5, 10.5, 29.0], "elements": "O O O O Si Si O Si Si Si Si O O Si O O O O Si O O O Si O O O Si Si O Si Si Si Si O O O O Si O O O Si O Si O O O O Si O O O O O O Si Si O Si O O O O O Si O O O O Si O O Hf O O O O O O O O O O O O O O Hf O Hf O Hf O O Hf O O O O O Hf Hf O Hf O O O O O Hf O Hf Hf Hf O Hf O Hf O Hf O O O O O O Hf Hf Hf O Hf O O O Hf Hf Hf O O O O Hf Hf O O O O O O Ca La Ca O La O O O La O La Ca Ca", "tags": "111001101011111101001001001001000101011101111011100000110100111010100101112111121122211222112212121121212222222112221212121211122212112121121112111111111111111111", "positions_angstrom": [[1.565, 4.322, 11.14], [3.448, 8.653, 12.556], [2.489, 5.083, 14.077], [1.158, 9.436, 7.228], [10.282, 9.322, 8.034], [9.291, 6.521, 12.891], [1.164, 8.784, 11.703], [3.871, 9.848, 6.542], [1.251, 2.911, 11.982], [7.702, 5.45, 6.493], [4.07, 0.124, 9.399], [4.438, 6.77, 11.011], [0.869, 6.681, 10.063], [1.375, 6.297, 14.333], [0.464, 1.801, 11.143], [0.633, 2.997, 13.452], [6.388, 6.367, 6.294], [8.034, 3.609, 10.259], [8.786, 3.986, 8.886], [4.925, 8.612, 6.372], [10.271, 4.481, 9.192], [4.45, 1.598, 8.863], [5.206, 7.167, 7.055], [7.37, 0.39, 11.754], [5.641, 7.363, 8.62], [8.546, 9.056, 5.454], [4.696, 7.67, 12.429], [4.771, 2.083, 7.35], [7.656, 3.997, 5.759], [1.116, 5.102, 9.786], [1.164, 9.407, 5.616], [3.706, 4.853, 7.95], [9.131, 0.048, 5.857], [4.796, 4.939, 9.174], [3.899, 6.18, 7.014], [6.816, 5.91, 10.588], [9.299, 10.493, 7.486], [7.384, 4.609, 11.39], [2.424, 0.184, 13.233], [4.392, 3.619, 15.308], [9.624, 7.906, 7.573], [0.195, 7.961, 10.74], [4.901, 6.552, 13.539], [5.982, 10.141, 11.562], [5.417, 9.99, 10.039], [0.422, 7.996, 5.208], [3.011, 0.304, 10.603], [8.723, 6.909, 14.312], [5.457, 6.294, 9.828], [3.931, 3.467, 7.118], [6.352, 2.299, 7.218], [4.395, 0.877, 6.307], [0.125, 0.099, 5.15], [2.744, 9.601, 5.357], [4.942, 0.713, 12.364], [3.333, 0.883, 12.085], [9.46, 7.758, 5.938], [5.988, 8.653, 12.19], [7.792, 2.586, 6.564], [8.871, 6.288, 5.718], [0.384, 6.13, 13.05], [6.263, 3.82, 12.22], [0.549, 6.13, 15.716], [8.246, 1.367, 5.575], [1.894, 9.013, 13.186], [8.867, 2.793, 7.776], [2.922, 2.469, 12.172], [2.251, 5.004, 8.649], [7.91, 5.144, 8.099], [2.974, 4.411, 15.528], [3.472, 9.816, 8.13], [10.329, 9.171, 9.655], [6.384, 9.634, 17.151], [0.92, 7.52, 18.744], [1.488, 9.502, 23.847], [6.077, 7.695, 17.993], [3.095, 5.805, 16.364], [9.989, 2.234, 16.522], [3.377, 7.841, 18.114], [6.731, 6.004, 23.85], [8.194, 0.703, 18.082], [5.443, 2.62, 18.799], [1.803, 7.752, 22.03], [9.546, 9.507, 23.797], [9.543, 6.011, 23.804], [5.129, 9.117, 15.889], [0.092, 2.302, 19.612], [5.584, 0.754, 23.418], [4.333, 4.261, 21.837], [8.175, 6.007, 22.328], [3.238, 9.482, 20.195], [4.708, 7.888, 19.602], [4.333, 0.754, 21.832], [7.059, 4.256, 22.034], [5.774, 3.185, 16.741], [7.058, 0.755, 22.034], [8.744, 7.518, 17.954], [4.289, 6.014, 23.795], [3.421, 4.25, 18.198], [6.167, 5.124, 17.053], [5.587, 4.256, 23.422], [4.397, 0.818, 19.674], [7.057, 7.756, 22.036], [4.571, 4.243, 19.77], [1.806, 0.754, 22.03], [9.585, 0.756, 21.844], [9.545, 2.505, 23.799], [6.732, 9.506, 23.85], [1.804, 4.258, 22.024], [2.921, 9.503, 22.314], [4.29, 9.507, 23.787], [9.214, 0.78, 19.71], [1.902, 9.376, 18.346], [0.341, 0.754, 23.425], [9.584, 4.258, 21.845], [5.583, 7.755, 23.422], [8.548, 4.477, 17.993], [0.341, 4.254, 23.425], [3.203, 6.023, 20.095], [0.338, 7.753, 23.428], [0.252, 9.868, 19.432], [1.487, 6.0, 23.848], [8.354, 9.437, 20.253], [1.488, 2.508, 23.841], [0.403, 9.596, 13.885], [8.031, 9.694, 15.982], [8.268, 1.204, 16.117], [2.924, 6.005, 22.316], [8.173, 9.506, 22.326], [4.29, 2.506, 23.786], [9.543, 4.07, 19.694], [6.732, 2.505, 23.846], [3.108, 0.608, 18.192], [3.26, 2.544, 20.248], [8.175, 2.505, 22.324], [9.658, 7.983, 19.657], [2.922, 2.507, 22.312], [5.603, 9.808, 19.191], [8.219, 2.568, 20.264], [9.586, 7.752, 21.844], [8.63, 6.043, 20.152], [2.241, 6.018, 18.261], [7.308, 6.119, 18.414], [4.333, 7.754, 21.834], [1.035, 9.906, 16.684], [8.907, 1.155, 14.135], [1.853, 3.366, 15.99], [9.35, 7.634, 11.624], [8.586, 5.152, 12.33], [4.973, 6.974, 15.824], [9.483, 4.396, 15.805], [6.795, 2.001, 13.412], [5.786, 5.928, 19.806], [9.66, 0.185, 12.112], [6.165, 1.169, 16.483], [7.419, 3.102, 15.525], [0.728, 4.74, 18.701], [1.766, 2.549, 18.211], [2.021, 7.771, 14.302], [0.953, 1.184, 15.001], [4.135, 4.66, 12.471], [9.838, 8.349, 15.788]]}, "structure_after_r2SCAN": {"cell_angstrom": [10.5, 10.5, 29.0], "elements": "O O O O Si Si O Si Si Si Si O O Si O O O O Si O O O Si O O O Si Si O Si Si Si Si O O O O Si O O O Si O Si O O O O Si O O O O O O Si Si O Si O O O O O Si O O O O Si O O Hf O O O O O O O O O O O O O O Hf O Hf O Hf O O Hf O O O O O Hf Hf O Hf O O O O O Hf O Hf Hf Hf O Hf O Hf O Hf O O O O O O Hf Hf Hf O Hf O O O Hf Hf Hf O O O O Hf Hf O O O O O O Ca La Ca O La O O O La O La Ca Ca", "tags": "111001101011111101001001001001000101011101111011100000110100111010100101112111121122211222112212121121212222222112221212121211122212112121121112111111111111111111", "positions_angstrom": [[1.567, 4.395, 11.141], [3.504, 8.721, 12.464], [2.532, 5.22, 14.034], [1.158, 9.436, 7.228], [10.282, 9.322, 8.034], [9.326, 6.604, 12.858], [1.214, 8.841, 11.658], [3.871, 9.848, 6.542], [1.299, 2.998, 11.994], [7.702, 5.45, 6.493], [4.072, 0.128, 9.393], [4.483, 6.774, 11.017], [0.871, 6.722, 10.034], [1.435, 6.441, 14.295], [0.52, 1.87, 11.176], [0.718, 3.124, 13.471], [6.388, 6.367, 6.294], [8.042, 3.611, 10.26], [8.786, 3.986, 8.886], [4.925, 8.612, 6.372], [10.265, 4.507, 9.186], [4.45, 1.598, 8.863], [5.206, 7.167, 7.055], [7.402, 0.445, 11.693], [5.641, 7.363, 8.62], [8.546, 9.056, 5.454], [4.747, 7.731, 12.398], [4.771, 2.083, 7.35], [7.656, 3.997, 5.759], [1.112, 5.137, 9.776], [1.164, 9.407, 5.616], [3.706, 4.853, 7.95], [9.131, 0.048, 5.857], [4.811, 4.943, 9.161], [3.899, 6.18, 7.014], [6.854, 5.927, 10.552], [9.299, 10.493, 7.486], [7.44, 4.656, 11.379], [2.511, 0.25, 13.208], [4.482, 3.837, 15.219], [9.624, 7.906, 7.573], [0.227, 8.01, 10.727], [4.962, 6.646, 13.537], [6.017, 10.186, 11.519], [5.428, 9.998, 10.011], [0.422, 7.996, 5.208], [3.019, 0.353, 10.589], [8.737, 6.976, 14.273], [5.476, 6.292, 9.821], [3.931, 3.467, 7.118], [6.352, 2.299, 7.218], [4.395, 0.877, 6.307], [0.125, 0.099, 5.15], [2.744, 9.601, 5.357], [4.987, 0.779, 12.302], [3.378, 0.964, 12.045], [9.46, 7.758, 5.938], [6.047, 8.703, 12.161], [7.792, 2.586, 6.564], [8.871, 6.288, 5.718], [0.426, 6.264, 13.028], [6.336, 3.893, 12.246], [0.605, 6.3, 15.675], [8.246, 1.367, 5.575], [1.964, 9.105, 13.127], [8.867, 2.793, 7.776], [2.976, 2.549, 12.15], [2.251, 5.004, 8.649], [7.91, 5.144, 8.099], [3.052, 4.59, 15.486], [3.472, 9.816, 8.13], [10.341, 9.205, 9.644], [6.413, 9.843, 17.036], [1.037, 7.734, 18.755], [1.62, 9.743, 23.787], [6.169, 7.907, 17.912], [3.146, 5.994, 16.301], [10.086, 2.363, 16.448], [3.479, 8.054, 18.044], [6.862, 6.244, 23.79], [8.252, 0.887, 18.009], [5.552, 2.84, 18.711], [1.934, 7.992, 21.97], [9.678, 9.748, 23.737], [9.674, 6.252, 23.744], [5.166, 9.311, 15.77], [0.148, 2.524, 19.514], [5.715, 0.995, 23.358], [4.465, 4.502, 21.777], [8.307, 6.248, 22.268], [3.356, 9.704, 20.137], [4.809, 8.106, 19.529], [4.464, 0.995, 21.772], [7.19, 4.497, 21.974], [5.868, 3.394, 16.657], [7.189, 0.996, 21.974], [8.855, 7.737, 17.887], [4.42, 6.255, 23.735], [3.55, 4.487, 18.132], [6.303, 5.327, 16.95], [5.718, 4.496, 23.362], [4.504, 1.031, 19.616], [7.188, 7.997, 21.976], [4.697, 4.461, 19.71], [1.938, 0.995, 21.97], [9.717, 0.996, 21.784], [9.676, 2.746, 23.739], [6.863, 9.747, 23.79], [1.935, 4.499, 21.964], [3.052, 9.744, 22.254], [4.421, 9.747, 23.727], [9.277, 1.004, 19.635], [1.994, 9.578, 18.301], [0.472, 0.994, 23.365], [9.716, 4.499, 21.785], [5.714, 7.996, 23.362], [8.674, 4.696, 17.917], [0.473, 4.495, 23.366], [3.334, 6.248, 20.036], [0.47, 7.993, 23.368], [0.328, 10.105, 19.339], [1.619, 6.241, 23.788], [8.448, 9.666, 20.196], [1.619, 2.748, 23.781], [0.47, 9.691, 13.828], [8.084, 9.856, 15.907], [8.346, 1.371, 16.053], [3.055, 6.246, 22.257], [8.305, 9.746, 22.266], [4.422, 2.747, 23.726], [9.638, 4.302, 19.632], [6.863, 2.746, 23.786], [3.195, 0.82, 18.147], [3.4, 2.776, 20.184], [8.307, 2.746, 22.264], [9.748, 8.214, 19.596], [3.054, 2.748, 22.252], [5.685, 10.03, 19.092], [8.304, 2.803, 20.2], [9.717, 7.993, 21.784], [8.728, 6.281, 20.084], [2.341, 6.235, 18.223], [7.416, 6.338, 18.327], [4.464, 7.995, 21.774], [1.127, 10.017, 16.618], [8.969, 1.266, 14.06], [1.966, 3.516, 15.96], [9.37, 7.72, 11.606], [8.678, 5.222, 12.259], [5.045, 7.16, 15.79], [9.578, 4.528, 15.701], [6.839, 2.034, 13.378], [5.912, 6.138, 19.722], [9.694, 0.23, 12.085], [6.222, 1.368, 16.369], [7.518, 3.266, 15.448], [0.847, 4.963, 18.693], [1.882, 2.776, 18.192], [2.113, 7.892, 14.252], [1.068, 1.277, 14.98], [4.239, 4.716, 12.548], [9.87, 8.474, 15.743]]}, "run_times": ["melt and quench of 2 cells with the learned potential PET-MAD, 64 runs (162 atoms): 2,109 to 5,651 s each on 4 vCPUs (AMD EPYC, Intel Xeon).", "r²SCAN relaxation, 128 runs (162 atoms): 99 to 1,797 s each on 16 vCPUs (AMD EPYC, Intel Xeon).", "HSE06 single point, 4 runs (162 atoms): 420 to 709 s each on 16 vCPUs (AMD EPYC)."]}